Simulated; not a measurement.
{"formula": "La2IrPt3Al4", "space_group": "P-4m2", "property": "orbital make-up of the electronic states", "method": {"name": "r²SCAN, with Löwdin's projections of the states", "program": "our DFT code", "known_error": "In our tests on 61 crystals, our DFT code and VASP agreed within 0.05 eV on a centre and 1 point on a share nine times in ten, but another choice of orbitals often changes a share by 10 to 60% of itself, and typically moves a centre by 0.1 eV, or by 0.3 for an early metal's d and 0.7 for a metal's p."}, "notes": ["Our DFT code projects the states on free atoms' orbitals, made orthogonal by Löwdin's method, and our own script averages over energy, so counts and shares are approximate.", "A shell's centre is the mean energy of the middle 80% of its filled states, over all its element's atoms, and its marks are the means around their 10% and 90% points. Its count includes its share of the bonds, so a formally empty shell has one too.", "Energies are from the Fermi level, and states are counted down to −12 eV, or −17 for La 5d and Al 3p. A shell may have gaps between its marks, so its centre is a mean and needn't be a level. Weight in a distant band can pull a mark far out, and the centre too.", "Densities of states are of both spins, and are converged to about 5%, except beside narrow peaks and in dips. Those at the Fermi level are averaged over about 0.1 eV, so beside a steep edge they take in its tail.", "The rest of the states lies in shells that aren't named, such as most elements' outer s, or in no orbital, as between the atoms. Most metals' empty p shells aren't projected on, so their neighbours' counts and shares take in part of that weight.", "The d shell of La is wide enough to take in part of the neighbours' states, so its weight in the filled states and at the Fermi level can be too high.", "The f shell of La is empty in the free atom, so its count is mixed in from other states, and its weight in the filled states and at the Fermi level depends much on the projection.", "These states are calculated without spin–orbit coupling, which would split Ir 5d and Pt 5d."], "structure": {"cell": {"a": 4.295, "c": 10.428}, "sites": [["La", "2g", 0, 0.5, 0.2474], ["Ir", "1a", 0, 0, 0], ["Pt", "1b", 0.5, 0.5, 0], ["Pt", "2g", 0, 0.5, 0.6332], ["Al", "1c", 0.5, 0.5, 0.5], ["Al", "1d", 0, 0, 0.5], ["Al", "2g", 0, 0.5, 0.8767]], "relaxed_in": "r²SCAN", "starting_structure": "a calculated one from the Alexandria database"}, "values": {"filled_shells": {"La 5d": {"electrons_per_atom": 2.1, "centre_eV": -2.74, "lower_mark_eV": -6.5, "upper_mark_eV": -0.2}, "La 4f": {"electrons_per_atom": 0.2, "centre_eV": -2.17, "lower_mark_eV": -4.9, "upper_mark_eV": -0.2}, "Ir 5d": {"electrons_per_atom": 8.1, "centre_eV": -2.9, "lower_mark_eV": -5.1, "upper_mark_eV": -1.6}, "Pt 5d": {"electrons_per_atom": 9.0, "centre_eV": -3.92, "lower_mark_eV": -5.3, "upper_mark_eV": -2.5}, "Al 3p": {"electrons_per_atom": 2.1, "centre_eV": -3.34, "lower_mark_eV": -6.8, "upper_mark_eV": -0.4}}, "states_at_the_fermi_level_per_eV_per_atom": 0.69, "mean_states_per_eV_per_atom_in_ranges_from_the_fermi_level": {"−1.5 to 0 eV": 0.44, "−0.3 to 0 eV": 0.63, "0 to 0.3 eV": 0.59, "0 to 1.5 eV": 0.5}, "shares_at_the_fermi_level_percent": {"Al 3p": 38, "La 5d": 30, "Pt 5d": 11, "Ir 5d": 5, "La 4f": 3, "the rest": 13}, "states_at_the_fermi_level_per_eV_per_atom_of_its_element": {"La 5d": 1.05, "La 4f": 0.12, "Ir 5d": 0.33, "Pt 5d": 0.25, "Al 3p": 0.65}}, "ground_state": {"method": "r²SCAN", "program": "our DFT code", "energy_above_hull_meV_per_atom": 9, "magnetic_order": "none"}, "notes_on_the_results": {"notes": ["Within 1.5 eV of the Fermi level the density of states, per eV and atom and averaged over about 0.1 eV, is highest (0.69) at the Fermi level. Within 1.5 eV of the Fermi level it is lowest (0.24) at −1.30 eV."]}, "run_times": {"this_property": ["Our DFT code, r²SCAN single point with density of states (10 atoms, 256 k-points, 1,575-point k-mesh for the density of states): 23 s on 16 vCPUs (AMD EPYC)."]}}